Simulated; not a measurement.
{"formula": "Sc3Zn7Al2", "space_group": "R-3m", "property": "magnetic moments under pressure", "method": {"name": "r²SCAN, from cells of slightly less and more volume with the shape and atoms relaxed, at 0 K", "program": "dft", "known_error": "In our tests of r²SCAN on three strongly magnetic metals, the net moment's fall with pressure was within 12% of the measured one in two of them, but three times too small in YFe₂, and in 29 crystals whose d ln m/d ln V was 1 or more, another meta-GGA found no magnetic order in half, and typically differed by a factor of two in the rest."}, "caution": "The crystal's structure or ground state is in some doubt; see the notes after the results.", "values": {"log_moment_slope_with_log_volume": 0.19, "hydrostatic_bulk_modulus_GPa": 92.1}, "structure": {"cell": {"a": 5.221, "c": 24.937}, "sites": [["Sc", "3a", 0, 0, 0], ["Sc", "6c", 0, 0, 0.1425], ["Zn", "3b", 0, 0, 0.5], ["Zn", "18h", 0.1635, 0.8365, 0.2484], ["Al", "6c", 0, 0, 0.3344]], "relaxed_in": "r²SCAN", "starting_structure": "a calculated one from the Alexandria database"}, "ground_state": {"method": "r²SCAN", "program": "dft", "energy_above_hull_meV_per_atom": 53, "magnetic_order": "antiferromagnetic", "kind_of_order_is_decided_in_this_method": false}, "notes_on_the_results": {"notes": ["With 2% less and more volume (steps of 0.02 in ln V), and the shape and atoms relaxed, in the same magnetic order, the pressure changes by +1.92 and −1.76 GPa, which is a bulk modulus of 92.1 GPa. Each 1% of volume changes a by 0.34% and c by 0.31%.", "The integral of the spin density's size, which is 0.09 μB per atom, changes by −0.18% when squeezed and by +0.57% when stretched, so d ln m/d ln V is 0.19.", "The remaining notes are on the crystal's structure and ground state.", "The magnetic order is undecided, since the lowest states are too close to rank with confidence. DFT often gives a metal weak moments that the real one lacks, so this one's may not be real."]}, "run_times": {"this_property": ["r²SCAN relaxation in a fixed cell, 7 runs (24 atoms, 240 k-points, spin-polarised): from 97 s (2 steps) to 3.0 min (4 steps) on 16 vCPUs (Intel Xeon), summing to 16 min."]}}